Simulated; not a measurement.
{"formula": "Ir12In2Si7", "space_group": "P-6", "property": "relaxed structure and formation energy", "method": {"name": "r²SCAN", "program": "our DFT code", "known_error": "On alloys and other crystals with few anions or none in our tests, it missed measured formation enthalpies by 0.05 eV per atom and volumes by 1.5% on average. Its competing phases and elements may have used any of our builds. Put on one zero, their energies agreed within 0.13 meV per atom in nine of ten, but about one magnetic run in fifty ended in another state."}, "notes": ["A learned potential took the relaxation's first steps, and DFT finished it. No distortion of lower symmetry was looked for, except any that an order of spins or orbitals brings, so the crystal may be unstable against one.", "The values with spin–orbit coupling rest on a further run, with no atom moved. All the others leave it out. In our tests on six compounds, our DFT code and VASP differed by 0.01 eV per atom on average in the coupling's effect on the formation energy.", "The hull is built from a list of measured and predicted phases of these elements, in the same method. Most of those were relaxed by a learned potential and then loosely by DFT, which in a few left the potential's cell as it was.", "In our tests the cohesive energies of 22 transition metals missed by 0.4 eV per atom on average, and a compound carries its elements' errors in proportion.", "The states at the Fermi level are averaged over about 0.1 eV.", "A label such as Ir1 counts that element's sites, in the structure's order.", "The formation energy is relative to fcc Ir, tetragonal In and diamond Si.", "Our list of phases has no other structure of this formula, so none was compared."], "values": {"formation_energy_eV_per_atom": -0.524, "energy_above_hull_meV_per_atom": 83, "cohesive_energy_eV_per_atom": 6.38, "band_gap_eV": 0.0, "states_at_fermi_level_per_eV_per_atom": 0.35, "unenhanced_sommerfeld_coefficient_mJ_per_K2_per_mol_of_atoms": 0.83, "density_g_per_cm3": 14.65, "volume_Å3_per_atom": 14.75, "magnetic_order": "none", "formation_energy_with_spin_orbit_eV_per_atom": -0.496, "band_gap_with_spin_orbit_eV": 0.0, "dimensions_of_bonding": 3, "is_polar": false, "nearest_neighbours_Å": {"Ir–Si": 2.28, "Ir–In": 2.97}, "neighbours": {"Ir1 and Ir3": "4 Si at 2.33 to 2.52 Å, 5 Ir at 2.79 to 2.90 Å and 2 In at 2.97 to 3.00 Å", "Ir2": "4 Si (1 at 2.28, 1 at 2.39 and 2 at 2.42 Å), 7 Ir at 2.79 to 2.89 Å and 1 In at 3.38 Å", "Ir4": "5 Si (1 at 2.42, 2 at 2.48 and 2 at 2.81 Å) and 7 Ir (2 at 2.87, 4 at 2.89 and 1 at 2.90 Å)", "In1": "9 Ir (6 at 3.00 and 3 at 3.38 Å) and 6 Si at 3.06 Å", "In2": "6 Ir at 2.97 Å and 6 Si at 3.07 Å", "Si1": "9 Ir (3 at 2.28 and 6 at 2.81 Å)", "Si2 and Si3": "7 Ir at 2.33 to 2.52 Å and 2 In at 3.06 to 3.07 Å"}, "shortest_distances_of_other_pairs_Å": {"Si–Si": 3.5, "In–In": 3.73}, "lowest_mixture_of_other_formulas": [{"formula": "Ir3Si2", "space_group": "P-3m1", "share_of_atoms": 0.833, "formation_energy_eV_per_atom": -0.68, "structure_is_by_analogy": true}, {"formula": "IrIn2", "space_group": "Fm-3m", "share_of_atoms": 0.143, "formation_energy_eV_per_atom": -0.282, "structure_is_from": "Alexandria"}, {"formula": "Ir", "share_of_atoms": 0.024}], "energy_above_that_mixture_meV_per_atom": 83}, "structure": {"cell": {"a": 9.798, "c": 3.725}, "sites": [["Ir", "3j", 0.1208, 0.4116, 0], ["Ir", "3j", 0.3987, 0.2102, 0], ["Ir", "3k", 0.0444, 0.7846, 0.5], ["Ir", "3k", 0.5315, 0.0858, 0.5], ["In", "1a", 0, 0, 0], ["In", "1d", "1/3", "2/3", 0.5], ["Si", "1e", "2/3", "1/3", 0], ["Si", "3j", 0.0657, 0.6241, 0], ["Si", "3k", 0.2644, 0.0377, 0.5]], "relaxed_in": "r²SCAN", "before_relaxation": {"source": "a calculated one from the Alexandria database", "space_group": "P-6", "cell": {"a": 9.881, "c": 3.743}, "sites": [["Ir", "3j", 0.1211, 0.412, 0], ["Ir", "3j", 0.3985, 0.2102, 0], ["Ir", "3k", 0.0444, 0.7848, 0.5], ["Ir", "3k", 0.5322, 0.0872, 0.5], ["In", "1a", 0, 0, 0], ["In", "1d", "1/3", "2/3", 0.5], ["Si", "1e", "2/3", "1/3", 0], ["Si", "3j", 0.0653, 0.6237, 0], ["Si", "3k", 0.2645, 0.0378, 0.5]]}}, "notes_on_the_results": {"notes": ["No lower state came from starting with parallel or opposed spins."]}, "run_times": {"relaxation_and_ground_state": ["The learned potential PET-MAD, first guess at the structure, which DFT may not use (21 atoms): 16 s on 4 vCPUs (AMD EPYC).", "Our DFT code, r²SCAN single point, 2 runs (21 atoms): 29 s (160 k-points, light settings) and 44 s (54 k-points, spin-polarised) on 4 vCPUs (Intel Xeon).", "Our DFT code, r²SCAN single point, 9 runs: from 15 s (21 atoms, 160 k-points, spin-polarised, light settings) to 73 s (42 atoms, 80 k-points, spin-polarised, light settings) on 16 vCPUs, summing to 5.5 min.", "Our DFT code, r²SCAN relaxation (21 atoms, 160 k-points, 6 steps): 34 s on 16 vCPUs (Intel Xeon).", "Our DFT code, r²SCAN single point with band energies (21 atoms, 176 k-points, bands at 118 k-points): 73 s on 16 vCPUs (Intel Xeon).", "Our DFT code, r²SCAN single point with density of states (21 atoms, 72 k-points, 576-point k-mesh for the density of states): 39 s on 16 vCPUs (Intel Xeon).", "Our DFT code, r²SCAN+SOC single point with density of states (21 atoms, 72 k-points, 576-point k-mesh for the density of states): 47 s on 16 vCPUs (AMD EPYC).", "Together these used 2.4 vCPU-hours."]}}